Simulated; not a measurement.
{"formula": "C14H14N6O", "space_group": "Cc", "property": "electric field gradients and quadrupole couplings", "method": {"name": "r²SCAN+rVV10", "program": "dft", "known_error": "In our tests on 74 crystals, 83 quadrupole couplings of various elements lay typically 10% from the measured ones, and within 25% four times in five, though small ones can be far off."}, "notes": ["The gradients are for atoms at rest. Vzz is the tensor's principal value of largest size. A coupling is the size of eQVzz/h, for the isotope's tabulated quadrupole moment Q (Stone, IAEA, INDC(NDS)-0833, 2021). A site's number counts its element's sites in the structure's order.", "Our tests had no ²H, and no ¹⁴N in a molecule. Where water or a CH₃, NH₃ or NH₄ group turns, a measured coupling is an average, and can be far smaller.", "The remaining notes are on the crystal's structure and ground state.", "In a crystal of molecules, the gap in r²SCAN+rVV10 was typically 35 to 45% narrower than by G₀W₀ in our tests."], "caution": "Some of these results are doubtful; see the notes after them.", "structure": {"cell": {"a": 13.181, "b": 12.17, "c": 8.372, "beta": 98.69}, "sites": [["C", "4a", 0, 0.0104, 0], ["C", "4a", 0.0383, 0.3301, 0.2901], ["C", "4a", 0.0652, 0.0362, 0.4391], ["C", "4a", 0.0609, 0.4431, 0.2867], ["C", "4a", 0.1244, 0.2797, 0.8722], ["C", "4a", 0.1275, 0.2618, 0.711], ["C", "4a", 0.1512, 0.4495, 0.224], ["C", "4a", 0.2325, 0.2603, 0.6973], ["C", "4a", 0.2619, 0.6932, 0.6148], ["C", "4a", 0.2688, 0.1003, 0.1401], ["C", "4a", 0.3058, 0.0307, 0.2649], ["C", "4a", 0.3528, 0.3862, 0.1342], ["C", "4a", 0.3556, 0.1, 0.3867], ["C", "4a", 0.4139, 0.4426, 0.5673], ["H", "4a", 0.0181, 0.5109, 0.325], ["H", "4a", 0.061, 0.2853, 0.9393], ["H", "4a", 0.0634, 0.2516, 0.6162], ["H", "4a", 0.1208, 0.0779, 0.3807], ["H", "4a", 0.1975, 0.4818, 0.6976], ["H", "4a", 0.2232, 0.0856, 0.0243], ["H", "4a", 0.2677, 0.2486, 0.59], ["H", "4a", 0.2982, 0.0575, 0.7668], ["H", "4a", 0.3755, 0.4028, 0.2626], ["H", "4a", 0.3875, 0.3669, 0.504], ["H", "4a", 0.3957, 0.0784, 0.5048], ["H", "4a", 0.4156, 0.3435, 0.0886], ["H", "4a", 0.4364, 0.423, 0.6954], ["H", "4a", 0.4734, 0.2103, 0.8302], ["O", "4a", 0.3276, 0.484, 0.0472], ["N", "4a", 0.1094, 0.2698, 0.2343], ["N", "4a", 0.1782, 0.3445, 0.1952], ["N", "4a", 0.2236, 0.2883, 0.9447], ["N", "4a", 0.2912, 0.2761, 0.8394], ["N", "4a", 0.2985, 0.2029, 0.1891], ["N", "4a", 0.3504, 0.2048, 0.3413]], "relaxed_in": "r²SCAN+rVV10", "starting_structure": "a measured one from the Crystallography Open Database"}, "values": {"sites": {"C1": {"Vzz_1e21_V_per_m2": -2.53, "asymmetry": 0.13}, "C2": {"Vzz_1e21_V_per_m2": 2.04, "asymmetry": 0.96}, "C3": {"Vzz_1e21_V_per_m2": -2.58, "asymmetry": 0.45}, "C4": {"Vzz_1e21_V_per_m2": 1.61, "asymmetry": 0.34}, "C5": {"Vzz_1e21_V_per_m2": -2.83, "asymmetry": 0.07}, "C6": {"Vzz_1e21_V_per_m2": 1.58, "asymmetry": 0.24}, "C7": {"Vzz_1e21_V_per_m2": -3.02, "asymmetry": 0.06}, "C8": {"Vzz_1e21_V_per_m2": -1.99, "asymmetry": 0.96}, "C9": {"Vzz_1e21_V_per_m2": -2.87, "asymmetry": 0.05}, "C10": {"Vzz_1e21_V_per_m2": -2.77, "asymmetry": 0.23}, "C11": {"Vzz_1e21_V_per_m2": 1.45, "asymmetry": 0.34}, "C12": {"Vzz_1e21_V_per_m2": 3.3, "asymmetry": 0.72}, "C13": {"Vzz_1e21_V_per_m2": 1.89, "asymmetry": 0.98}, "C14": {"Vzz_1e21_V_per_m2": 4.02, "asymmetry": 0.61}, "H1": {"Vzz_1e21_V_per_m2": 3.05, "asymmetry": 0.06, "isotope": "2H", "quadrupole_coupling_size_MHz": 0.211, "highest_NQR_line_MHz": 0.161}, "H2": {"Vzz_1e21_V_per_m2": 2.92, "asymmetry": 0.08, "isotope": "2H", "quadrupole_coupling_size_MHz": 0.202, "highest_NQR_line_MHz": 0.155}, "H3": {"Vzz_1e21_V_per_m2": 3.06, "asymmetry": 0.06, "isotope": "2H", "quadrupole_coupling_size_MHz": 0.211, "highest_NQR_line_MHz": 0.162}, "H4": {"Vzz_1e21_V_per_m2": 3.08, "asymmetry": 0.01, "isotope": "2H", "quadrupole_coupling_size_MHz": 0.213, "highest_NQR_line_MHz": 0.16}, "H5": {"Vzz_1e21_V_per_m2": 2.89, "asymmetry": 0.08, "isotope": "2H", "quadrupole_coupling_size_MHz": 0.2, "highest_NQR_line_MHz": 0.154}, "H6": {"Vzz_1e21_V_per_m2": 2.94, "asymmetry": 0.09, "isotope": "2H", "quadrupole_coupling_size_MHz": 0.203, "highest_NQR_line_MHz": 0.157}, "H7": {"Vzz_1e21_V_per_m2": 2.85, "asymmetry": 0.07, "isotope": "2H", "quadrupole_coupling_size_MHz": 0.197, "highest_NQR_line_MHz": 0.151}, "H8": {"Vzz_1e21_V_per_m2": 2.96, "asymmetry": 0.06, "isotope": "2H", "quadrupole_coupling_size_MHz": 0.204, "highest_NQR_line_MHz": 0.156}, "H9": {"Vzz_1e21_V_per_m2": 2.7, "asymmetry": 0.07, "isotope": "2H", "quadrupole_coupling_size_MHz": 0.187, "highest_NQR_line_MHz": 0.143}, "H10": {"Vzz_1e21_V_per_m2": 2.55, "asymmetry": 0.05, "isotope": "2H", "quadrupole_coupling_size_MHz": 0.176, "highest_NQR_line_MHz": 0.134}, "H11": {"Vzz_1e21_V_per_m2": 2.87, "asymmetry": 0.07, "isotope": "2H", "quadrupole_coupling_size_MHz": 0.198, "highest_NQR_line_MHz": 0.152}, "H12": {"Vzz_1e21_V_per_m2": 2.64, "asymmetry": 0.08, "isotope": "2H", "quadrupole_coupling_size_MHz": 0.182, "highest_NQR_line_MHz": 0.141}, "H13": {"Vzz_1e21_V_per_m2": 2.57, "asymmetry": 0.08, "isotope": "2H", "quadrupole_coupling_size_MHz": 0.177, "highest_NQR_line_MHz": 0.137}, "H14": {"Vzz_1e21_V_per_m2": 2.78, "asymmetry": 0.07, "isotope": "2H", "quadrupole_coupling_size_MHz": 0.192, "highest_NQR_line_MHz": 0.147}, "O": {"Vzz_1e21_V_per_m2": -20.1, "asymmetry": 0.85, "isotope": "17O", "quadrupole_coupling_size_MHz": 12.4, "highest_NQR_line_MHz": 3.37}, "N1": {"Vzz_1e21_V_per_m2": -8.87, "asymmetry": 0.89, "Vzz_axis": "at 33° to its shortest bond (to C)", "isotope": "14N", "quadrupole_coupling_size_MHz": 4.38, "highest_NQR_line_MHz": 4.26}, "N2": {"Vzz_1e21_V_per_m2": -7.93, "asymmetry": 0.33, "Vzz_axis": "at 86° to its shortest bond (to C)", "isotope": "14N", "quadrupole_coupling_size_MHz": 3.92, "highest_NQR_line_MHz": 3.27}, "N3": {"Vzz_1e21_V_per_m2": -7.85, "asymmetry": 0.3, "Vzz_axis": "at 90° to its shortest bond (to N)", "isotope": "14N", "quadrupole_coupling_size_MHz": 3.88, "highest_NQR_line_MHz": 3.2}, "N4": {"Vzz_1e21_V_per_m2": -8.84, "asymmetry": 0.87, "Vzz_axis": "at 34° to its shortest bond (to C)", "isotope": "14N", "quadrupole_coupling_size_MHz": 4.37, "highest_NQR_line_MHz": 4.23}, "N5": {"Vzz_1e21_V_per_m2": -7.76, "asymmetry": 0.33, "Vzz_axis": "at 83° to its shortest bond (to C)", "isotope": "14N", "quadrupole_coupling_size_MHz": 3.83, "highest_NQR_line_MHz": 3.19}, "N6": {"Vzz_1e21_V_per_m2": -8.66, "asymmetry": 0.9, "Vzz_axis": "at 34° to its shortest bond (to C)", "isotope": "14N", "quadrupole_coupling_size_MHz": 4.28, "highest_NQR_line_MHz": 4.17}}}, "ground_state": {"method": "r²SCAN+rVV10", "program": "dft", "energy_above_hull_meV_per_atom": 360, "magnetic_order": "none"}, "notes_on_the_results": {"notes": ["By Löwdin's projections, N1's p orbital along the axis of Vzz holds 1.54 electrons, and the two across it 1.13 each on average; N4's p orbital along the axis of Vzz holds 1.54 electrons, and the two across it 1.13 each on average; N6's p orbital along the axis of Vzz holds 1.53 electrons, and the two across it 1.13 each on average. These counts move charge from anions to cations, so they compare only between sites with like neighbours, and to about 0.03 electron. In our tests such counts followed large changes of a gradient, but not always those of about 10%.", "Where the asymmetry is near 1, Vzz's sign and axis say little.", "The remaining notes are on the crystal's structure and ground state.", "Its volume ends 5% smaller than in the measured structure from which it began. The calculation leaves out thermal and zero-point expansion."]}, "run_times": {"this_property": ["r²SCAN+rVV10 single point with electric field gradients (70 atoms, 60 k-points): 18 s on 16 vCPUs (AMD EPYC).", "r²SCAN+rVV10 single point (70 atoms, 60 k-points): 46 s on 16 vCPUs (Intel Xeon).", "Together these used 17 vCPU-minutes."]}}